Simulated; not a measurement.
{"formula": "SrSbF5", "space_group": "Pbcm", "property": "vacancy", "of": {"defect": "Sr vacancy", "charge": 0}, "method": {"name": "r²SCAN supercell, relaxed in a fixed cell", "program": "dft", "known_error": "In 25 pure metals the vacancy's energy was 0.3 eV from the measured one on average and up to 1.1 eV off, and five vacancies other than O's in compounds with a gap were 0.2 to 1.1 eV too low; no alloy or metallic compound was checked, and of magnetic compounds only two oxides, whose O vacancies were 0.3 and 0.9 eV too high."}, "notes": ["Only the neutral defect was calculated, though in a crystal with a gap a charged one may cost less.", "The values leave out spin–orbit coupling.", "The remaining notes are on the crystal's structure and ground state.", "The gap of a halide in r²SCAN is typically 25 to 35% too narrow, by our tests."], "caution": "The crystal's structure or ground state is in some doubt; see the notes after the results.", "values": {"formation_energy_with_its_atom_put_in_its_element_eV": null, "element_as": null, "change_of_net_moment_muB": null}, "structure": {"cell": {"a": 4.403, "b": 8.801, "c": 11.179}, "sites": [["Sr", "4c", 0.013, 0.25, 0], ["Sb", "4d", 0.3922, 0.0541, 0.25], ["F", "4d", 0.0764, 0.2146, 0.25], ["F", "8e", 0.0897, 0.5117, 0.6129], ["F", "8e", 0.4743, 0.703, 0.1119]], "relaxed_in": "r²SCAN", "starting_structure": "a measured one from the Crystallography Open Database"}, "ground_state": {"method": "r²SCAN", "program": "dft", "energy_above_hull_meV_per_atom": 0, "magnetic_order": "none"}, "notes_on_the_results": {"notes": ["Its energy isn't settled. The supercell's run with the atom put back didn't finish, so it isn't known how much the crystal itself gains by distorting. Of the 69 atoms over 5.4 Å away, it moves 2 by more than the 0.5 Å that is allowed. The largest such move is F's 2.84 Å, so the supercell may be too small for it, or the crystal unstable. In a supercell of 112 atoms that repeats every 12.5 Å, the calculation gave 9.52 eV for the vacancy, against fcc Sr (space group Fm-3m, ferromagnetic in r²SCAN, unlike the real metal; the moments lower that metal by about 8 meV per Sr atom). A lone vacancy's energy in this crystal may be very different, so nothing here counts as a value. A learned potential (PET-OMat) gave DFT its first guess. Four further starting structures for DFT had a new bond between two of the vacancy's anions. One of those gave the lowest form, though those anions moved apart again.", "The remaining notes are on the crystal's structure and ground state.", "Learned potentials relaxed some other structures of this formula and put them higher, and DFT didn't calculate them, so one may still be lower."]}, "run_times": {"this_property": ["The learned potential PET-OMat, relaxations of a supercell with a vacancy (111 atoms, 1 defect position): 3.5 min on 16 vCPUs (AMD EPYC).", "r²SCAN relaxation in a fixed cell, 10 runs (111 atoms, 9 k-points): from 1.9 min (11 steps) to 10 min (40 steps) on 16 vCPUs (AMD EPYC), summing to 42 min.", "r²SCAN single point, 22 runs (111 atoms): from 63 s to 2.0 min (both of those: 9 k-points, spin-polarised) on 16 vCPUs (AMD EPYC), summing to 35 min.", "r²SCAN single point, 2 runs (28 atoms): 21 s (36 k-points) and 32 s (64 k-points) on 4 vCPUs (AMD EPYC).", "r²SCAN relaxation in a fixed cell, stopped by an error, 2 runs (112 atoms, 9 k-points): 6.4 to 8.7 min each on 16 vCPUs (AMD EPYC).", "r²SCAN relaxation in a fixed cell, stopped by an error (112 atoms, 9 k-points): 14 min on 32 vCPUs (AMD EPYC).", "Together these used 33 vCPU-hours.", "Its runs, timed or not, include those on the perfect crystal, but not any shared ones behind its element's energy."]}}